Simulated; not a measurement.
{"formula": "CdTeO3", "space_group": "Pnma", "property": "the band gap in the modified Becke–Johnson potential, a semilocal stand-in for a hybrid", "method": {"name": "the mBJ potential, starting from the crystal as relaxed in r²SCAN", "program": "VASP 6.6.1", "run_in": "mBJ", "in_general": "Tran and Blaha's potential (2009) is made for gaps. It is self-consistent on the ground state's structure and magnetic order, without spin–orbit coupling. In our tests against measured gaps, it erred by 0.2 eV without bias for 29 common s–p semiconductors, where r²SCAN was 0.55 too low. mBJ averaged 0.7 too low for wide-gap insulators, 0.4 for empty d shells and 1.3 for copper(I). Open d shells can be far off. VASP gives the potential and its levels, and our own scripts find the band edges.", "caveats": ["The authors of mBJ fitted its two parameters to the measured band gaps of 23 solids, and this crystal may have been among them."]}, "structure": {"cell": {"a": 7.493, "b": 14.566, "c": 11.082}, "sites": [["Cd", "8d", 0.0346, 0.0008, 0.2331], ["Cd", "8d", 0.216, 0.1327, 0.9781], ["Te", "4c", 0.1935, 0.25, 0.2311], ["Te", "4c", 0.4218, 0.25, 0.7304], ["Te", "8d", 0.1947, 0.085, 0.5008], ["O", "4c", 0.1543, 0.25, 0.8522], ["O", "4c", 0.3479, 0.25, 0.0971], ["O", "8d", 0.0195, 0.6501, 0.3327], ["O", "8d", 0.0569, 0.1519, 0.1712], ["O", "8d", 0.083, 0.5965, 0.0772], ["O", "8d", 0.1358, 0.5207, 0.5915], ["O", "8d", 0.2338, 0.5085, 0.8685]], "relaxed_in": "r²SCAN", "starting_structure": "a measured one from the Crystallography Open Database"}, "values": {"band_gap_in_mBJ_in_eV": 3.71, "excess_of_the_least_direct_gap_over_the_band_gap_in_mBJ_in_eV": 0.03}, "notes_on_the_results": {"notes": ["Band gap in mBJ, by VASP, on the structure that r²SCAN gave: 3.71 eV, indirect, from Γ to the zone-boundary point k = (0, 0.5, 0.5). The least direct gap is 3.74 eV, at a point near k = (0, 0, 0.22). Here k is in the reciprocal axes of the conventional cell.", "The potential's strength c, which follows from the cell's mean of |∇ρ|/ρ, is 1.39. Becke and Johnson's own potential has c = 1.", "Band gap in r²SCAN itself, by our DFT code in the ground state: 3.07 eV, indirect, from Γ to a point near k = (0.29, 0, 0)."]}, "run_times": {"this_calculation": ["VASP, mBJ ground state and band-edge search (80 atoms, 12 k-points): 56 min on 60 vCPUs (Intel Xeon)."]}}